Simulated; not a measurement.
{"formula": "BaMgCuAs2", "space_group": "I-4m2", "property": "plasma frequency and Fermi velocity", "method": {"name": "r²SCAN", "program": "The DFT code and BoltzTraP2 26.3.1", "known_error": "In our tests on 28 metals, its plasma frequencies missed the measured ones by 13% in the median and were mostly too high, most of all in the magnets Fe and FeSn, at 1.7 and 2.6 times the measured."}, "notes": ["BoltzTraP2 interpolated the bands from 180 irreducible k-points. The sums over the Fermi surface are at 300 K, without spin–orbit coupling. The plasma frequency is Drude's, unscreened. All electrons are taken to have one mean free path λ, which isn't calculated. Correlations that make electrons heavier are left out."], "values": {"plasma_frequency_eV": 3.23, "rms_fermi_velocity_1e5_m_per_s": 4.49, "resistivity_times_mean_free_path_1e-16_ohm_m2": 21.9, "lowest_plasma_frequency_eV": 3.22, "highest_plasma_frequency_eV": 3.24, "resistivity_times_mean_free_path_along_best_axis_1e-16_ohm_m2": 21.1, "resistivity_times_mean_free_path_along_worst_axis_1e-16_ohm_m2": 23.7}, "structure": {"cell": {"a": 4.225, "c": 12.915}, "sites": [["Ba", "2a", 0, 0, 0], ["Mg", "2c", 0, 0.5, 0.25], ["Cu", "2d", 0, 0.5, 0.75], ["As", "4e", 0, 0, 0.3641]], "relaxed_in": "r²SCAN", "starting_structure": "a calculated one from the Alexandria database"}, "ground_state": {"method": "r²SCAN", "program": "dft", "energy_above_hull_meV_per_atom": 75, "magnetic_order": "none"}, "notes_on_the_results": {"notes": ["The plasma frequency is 3.24 eV in the ab plane and 3.22 along c, with a root mean square of 3.23. On their own k-mesh, these sums have 0.46 states per eV and atom at the Fermi level.", "The resistivity times λ is 21.1 × 10⁻¹⁶ Ω m² in the ab plane and 23.7 along c, with a harmonic mean of 21.9."]}, "run_times": {"this_property": ["r²SCAN single point with band energies, 3 runs (5 atoms, 400 k-points): from 22 s (bands at 87 k-points) to 31 s (bands at 180 k-points) on 4 vCPUs (AMD EPYC), summing to 79 s.", "BoltzTraP2, band interpolation and Boltzmann transport, 2 runs (5 atoms, 3 bands): 3 s (87 irreducible k-points) and 4 s (180 irreducible k-points) on 4 vCPUs (Intel Xeon).", "Together these used 5.7 vCPU-minutes."]}}